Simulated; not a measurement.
{"formula": "CeCoSi2", "space_group": "Cmcm", "property": "plasma frequency and Fermi velocity", "method": {"name": "r²SCAN", "program": "The DFT code and BoltzTraP2 26.3.1", "known_error": "In our tests on 28 metals, its plasma frequencies missed the measured ones by 13% in the median and were mostly too high, most of all in the magnets Fe and FeSn, at 1.7 and 2.6 times the measured."}, "notes": ["BoltzTraP2 interpolated the bands from 2448 irreducible k-points. The sums over the Fermi surface are at 300 K, without spin–orbit coupling. The plasma frequency is Drude's, unscreened. All electrons are taken to have one mean free path λ, which isn't calculated. Correlations that make electrons heavier are left out.", "These are the figures of the magnetic order that is given, and can change much with that order.", "Where Ce's 4f states lie at the Fermi level, their correlation can make the real velocity and plasma frequency far lower.", "The remaining notes are on the crystal's structure and ground state.", "r²SCAN leaves the 4f electron of trivalent Ce at the Fermi level, which can make an insulator a metal. A partly filled 4f shell has several states in r²SCAN, and a calculation can end in one that is up to 0.1 eV per atom above the lowest."], "caution": "The crystal's structure or ground state is in some doubt; see the notes after the results.", "structure": {"cell": {"a": 4.051, "b": 16.366, "c": 4.006}, "sites": [["Ce", "4c", 0, 0.1098, 0.25], ["Co", "4c", 0, 0.3214, 0.25], ["Si", "4c", 0, 0.4589, 0.25], ["Si", "4c", 0, 0.7503, 0.25]], "relaxed_in": "r²SCAN", "starting_structure": "a calculated one from the Materials Project"}, "values": {"plasma_frequency_eV": 2.72, "rms_fermi_velocity_1e5_m_per_s": 2.42, "resistivity_times_mean_free_path_1e-16_ohm_m2": 17.7, "lowest_plasma_frequency_eV": 1.41, "highest_plasma_frequency_eV": 3.36, "resistivity_times_mean_free_path_along_best_axis_1e-16_ohm_m2": 12.1, "resistivity_times_mean_free_path_along_worst_axis_1e-16_ohm_m2": 55.1}, "ground_state": {"method": "r²SCAN", "program": "dft", "energy_above_hull_meV_per_atom": 0, "magnetic_order": "antiferromagnetic", "kind_of_order_is_decided_in_this_method": false}, "notes_on_the_results": {"notes": ["The plasma frequency is 3.36 eV along a, 2.98 along c and 1.41 along b, with a root mean square of 2.72. On their own k-mesh, these sums have 0.80 states per eV and atom at the Fermi level.", "The resistivity times λ is 12.1 × 10⁻¹⁶ Ω m² along a, 14.6 along c and 55.1 along b, with a harmonic mean of 17.7.", "The remaining notes are on the crystal's structure and ground state.", "The magnetic order is undecided, since the lowest states are too close to rank with confidence. DFT often gives a metal weak moments that the real one lacks, so this one's may not be real."]}, "run_times": {"this_property": ["r²SCAN single point with band energies, 14 runs (16 atoms, 336 k-points, spin-polarised): from 70 s (bands at 66 k-points) to 3.3 min (bands at 490 k-points) on 16 vCPUs (AMD EPYC), summing to 29 min.", "BoltzTraP2, band interpolation and Boltzmann transport, 5 runs (16 atoms, 30 bands): from 5 s (66 irreducible k-points) to 37 s (2,448 irreducible k-points) on 4 vCPUs (AMD EPYC), summing to 71 s.", "Together these used 7.8 vCPU-hours."]}}